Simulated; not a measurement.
{"formula": "Na4P2S6", "space_group": "C2/m", "property": "band gap under pressure", "method": {"name": "r²SCAN, from cells of slightly less and more volume with the shape and atoms relaxed, at 0 K", "program": "dft", "known_error": "In our tests of r²SCAN on nine mostly stiff crystals without moments, the gap's dE/d ln V was on average 1.0 eV from the measured one and its dE/dP 7 meV per GPa, though a soft crystal's error per GPa can be many times that."}, "notes": ["The remaining notes are on the crystal's structure and ground state.", "The gap in r²SCAN is typically 20 to 30% too narrow, by our tests."], "caution": "Some of these results are doubtful; see the notes after them.", "values": {"gap_slope_with_pressure_meV_per_GPa": 93.3, "gap_slope_with_log_volume_eV": -2.17, "least_direct_gap_slope_with_log_volume_eV": -0.39, "hydrostatic_bulk_modulus_GPa": 23.3}, "structure": {"cell": {"a": 6.747, "b": 11.214, "c": 7.53, "beta": 107.03}, "sites": [["Na", "4g", 0, 0.1627, 0], ["Na", "4h", 0, 0.3159, 0.5], ["P", "4i", 0.4457, 0, 0.8421], ["S", "4i", 0.2947, 0, 0.2426], ["S", "8j", 0.2232, 0.3488, 0.2314]], "relaxed_in": "r²SCAN", "starting_structure": "a calculated one from the Materials Project"}, "ground_state": {"method": "r²SCAN", "program": "dft", "energy_above_hull_meV_per_atom": 0, "band_gap_eV": 3.19, "magnetic_order": "none"}, "notes_on_the_results": {"notes": ["With 2% less and more volume (steps of 0.02 in ln V), and the shape and atoms relaxed, the pressure changes by +0.49 and −0.44 GPa, which is a bulk modulus of 23.3 GPa. Each 1% of volume changes a by 0.41%, b by 0.21% and c by 0.35%, and the angles too.", "The r²SCAN gap changes by +44 meV when squeezed and by −43 meV when stretched, so dE/d ln V is −2.17 eV and dE/dP is 93.3 meV per GPa.", "The least direct gap changes by +8 meV when squeezed and by −8 meV when stretched, so its dE/d ln V is −0.39 eV and its dE/dP is 16.7 meV per GPa.", "A slope of under 1 eV in the volume is within the method's error, so even its sign is unsure.", "The remaining notes are on the crystal's structure and ground state.", "Learned potentials relaxed some other structures of this formula and put them higher, and DFT didn't calculate them, so one may still be lower."]}, "run_times": {"this_property": ["r²SCAN relaxation in a fixed cell, 7 runs (12 atoms, 180 k-points): from 8 s (1 step) to 17 s (5 steps) on 16 vCPUs (AMD EPYC), summing to 1.7 min.", "r²SCAN single point with band energies, 3 runs (12 atoms, 32 k-points, bands at 58 k-points): 14 to 15 s each on 4 vCPUs (AMD EPYC), summing to 43 s.", "Together these used 30 vCPU-minutes."]}}